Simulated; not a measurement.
{"formula": "Nd4Ni3O8", "space_group": "I4/mmm", "property": "relaxed structure and formation energy", "method": {"name": "r²SCAN+U (U = 2.4 eV on Ni)", "program": "our DFT code", "known_error": "On oxides and halides with a U in our tests, it missed measured formation enthalpies by 0.03 eV per atom and volumes by 1% on average. Its competing phases and elements may have used one too. Put on one zero, their energies agreed within 0.13 meV per atom in nine of ten, but about one magnetic run in fifty ended in another state."}, "notes": ["A learned potential took the relaxation's first steps, and DFT finished it. No distortion of lower symmetry was looked for, except any that an order of spins or orbitals brings, so the crystal may be unstable against one.", "The hull is built from a list of measured and predicted phases of these elements, in the same method. Most of those were relaxed by a learned potential and then loosely by DFT, which in a few left the potential's cell as it was.", "The energies of the metals with a U, and of O₂, F₂ and Cl₂, each have a shift that is fitted to measured formation enthalpies.", "A label such as Nd1 counts that element's sites, in the structure's order.", "The formation energy is relative to double hcp Nd, Ni's fitted energy and O₂'s fitted energy.", "Our list of phases has no other structure of this formula, so none was compared.", "Nd is calculated as trivalent, with its 4f electrons held in the core, so their moment and levels are left out. Its PAW file is pslibrary's, regenerated with an added f projector that was set by agreement with VASP.", "Holding 4f in the core leaves false steps in formation energy from one lanthanide to the next. In our tests against measurement, and relative to La₂O₃, the sesquioxides in plain r²SCAN are bound too weakly by 0.4 eV for each Pr, 0.25 for Nd and 0.1 for Sm, and too strongly by up to 0.1 for Tb to Er and 0.2 for Tm. Gd's and Lu's, with 4f in the valence, are 0.15 and 0.2 too weak on that scale. The steps are smaller in alloys. The energy above the hull mostly cancels these steps. A frozen 4f shell overstates the lanthanides' contraction. In our r²SCAN tests against measured cells, insulators' volumes were typically 2% too large with Pr or Nd and 1 to 2% too small with Dy to Tm, against 0.5% too large with Y, La or Lu.", "Its gap is called direct or indirect in the zone of the magnetic cell, which is twice as large as the crystal's primitive cell and folds its bands.", "In our tests on oxides, the gap in r²SCAN with a U missed measured ones by 0.5 eV on average, and was about as often too wide as too narrow.", "r²SCAN+U can choose the wrong magnetic order, or give one to a crystal that really has none."], "caution": "Some of these results are doubtful; see the notes after them.", "values": {"formation_energy_eV_per_atom": -2.665, "energy_above_hull_meV_per_atom": 134, "band_gap_eV": 1.0, "gap_is_direct": false, "least_direct_gap_eV": 1.28, "density_g_per_cm3": 7.38, "volume_Å3_per_atom": 13.22, "magnetic_order_without_4f_moments": "antiferromagnetic", "kind_of_order_is_decided_in_this_method": true, "net_moment_without_4f_moments_μB_per_formula_unit": 0.0, "dimensions_of_bonding": 3, "is_polar": false, "nearest_neighbours_Å": {"Ni–O": 1.99, "Nd–O": 2.33}, "neighbours": {"Nd1": "8 O (4 at 2.33 and 4 at 2.75 Å) [NdO₈ cube]", "Nd2": "8 O (4 at 2.48 and 4 at 2.59 Å) and 4 Ni at 3.11 Å [NdO₈ cube]", "Ni1": "4 O at 1.99 Å [NiO₄ square]", "Ni2": "4 O at 2.00 Å, 1 Ni at 2.98 Å and 4 Nd at 3.11 Å [NiO₄ square]", "O1 and O3": "2 Ni at 1.99 to 2.00 Å (171 to 180° apart) and 4 Nd at 2.48 to 2.75 Å", "O2": "4 Nd at 2.33 Å"}, "shortest_distances_of_other_pairs_Å": {"Nd–Nd": 3.32}, "lowest_mixture_of_other_formulas": [{"formula": "Nd2O3", "space_group": "Ia-3", "share_of_atoms": 0.667, "formation_energy_eV_per_atom": -3.705, "structure_is_from": "the Materials Project"}, {"formula": "NiO", "space_group": "Fm-3m", "share_of_atoms": 0.267, "formation_energy_eV_per_atom": -1.234, "structure_is_from": "the Materials Project"}, {"formula": "Ni", "share_of_atoms": 0.067}], "energy_above_that_mixture_meV_per_atom": 134}, "measured": ["Measured at an unlisted temperature: a = 3.915 Å and c = 25.295 Å (Poltavets et al., Inorganic Chemistry, 2007; COD 4339334). The relaxed volume is 2.3% larger. In the measured cell, the relaxed fractional coordinates put every atom within 0.14 Å of its measured place.", "Measured: volume 12.92 Å³/atom (diffraction).", "Measured: volume 12.94 Å³/atom (diffraction)."], "structure": {"cell": {"a": 3.981, "c": 25.025}, "sites": [["Nd", "4e", 0, 0, 0.2987], ["Nd", "4e", 0, 0, 0.4337], ["Ni", "2a", 0, 0, 0], ["Ni", "4e", 0, 0, 0.1192], ["O", "4c", 0, 0.5, 0], ["O", "4d", 0, 0.5, 0.25], ["O", "8g", 0, 0.5, 0.1255]], "relaxed_in": "r²SCAN+U (U = 2.4 eV on Ni)", "before_relaxation": {"source": "a measured one from the Crystallography Open Database", "space_group": "I4/mmm", "cell": {"a": 3.915, "c": 25.295}, "sites": [["Nd", "4e", 0, 0, 0.2982], ["Nd", "4e", 0, 0, 0.4343], ["Ni", "2a", 0, 0, 0], ["Ni", "4e", 0, 0, 0.1244], ["O", "4c", 0, 0.5, 0], ["O", "4d", 0, 0.5, 0.25], ["O", "8g", 0, 0.5, 0.1262]]}}, "notes_on_the_results": {"notes": ["Through its 8 O, Nd1 shares a face with 1 Nd, edges with 8 Nd and 4 Ni, and corners with 4 Nd. Through its 8 O, Nd2 shares faces with 2 Nd, edges with 4 Nd and 8 Ni, and corners with 8 Nd. Through its 4 O, each Ni shares edges with 8 Nd, and corners with 4 Ni (Ni–O–Ni 171 to 180°).", "The lowest calculated mixture of competing phases rests on the fitted energy of Ni, with which that metal's compounds are usually off by 0.1 eV for each of its atoms, and seldom by over 0.3. Alloys and other metal-rich compounds of Ni are left out in r²SCAN+U, and one of them might lower the mixture.", "Occupations of the d shells' natural orbitals, out of 1 for each spin, with U = 2.4 eV on Ni: Ni1, majority 0.99 × 4, 0.96 and minority 0.99 × 3, 0.38, 0.19; Ni2, majority 0.99 × 4, 0.95 and minority 0.99, 0.98 × 2, 0.53, 0.18.", "The electrons with a U may settle in several states, and this is the lowest that a search found in this cell."]}, "run_times": {"relaxation_and_ground_state": ["The learned potential PET-OMat, first guess at the structure, which DFT may not use (15 atoms): 9 s on 4 vCPUs (AMD EPYC).", "Our DFT code, r²SCAN+U single point, 24 runs: from 11 s to 53 s (both of those: 15 atoms, 49 k-points, spin-polarised) on 4 vCPUs (AMD EPYC), summing to 9.9 min.", "Our DFT code, r²SCAN+U single point, 19 runs (spin-polarised): from 12 s (15 atoms, 576 k-points, light settings) to 2.7 min (60 atoms, 144 k-points, light settings) on 16 vCPUs (AMD EPYC), summing to 12 min.", "Our DFT code, r²SCAN+U search for the lowest filling of the orbitals, 4 runs (spin-polarised, light settings): from 23 s (30 atoms, 9 k-points) to 1.8 min (15 atoms, 25 k-points) on 4 vCPUs (AMD EPYC), summing to 4.0 min.", "Our DFT code, r²SCAN+U relaxation, 6 runs (spin-polarised): from 20 s (15 atoms, 200 k-points, 5 steps) to 3.0 min (30 atoms, 100 k-points, 7 steps) on 16 vCPUs (AMD EPYC), summing to 6.8 min.", "Our DFT code, r²SCAN+U single point (30 atoms, 72 k-points, spin-polarised, light settings): 2.9 min on 16 vCPUs (AMD EPYC).", "Our DFT code, r²SCAN+U single point, 2 runs (30 atoms, 24 k-points, spin-polarised, light settings): 4.9 to 6.5 min each on 4 vCPUs (AMD EPYC).", "Our DFT code, r²SCAN+U single point with band energies, 2 runs (30 atoms, 100 k-points, spin-polarised): 32 s (bands at 27 k-points) and 58 s (bands at 77 k-points) on 16 vCPUs (AMD EPYC).", "Together these used 7.9 vCPU-hours."]}}